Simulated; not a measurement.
{"formula": "CaWO4", "space_group": "I4_1/a", "property": "point defect", "of": {"defect": "O vacancy"}, "method": {"name": "r²SCAN supercell at one k-point, searched from several starting structures in PBEsol, corrected for its size, and set against HSE06's band edges", "program": "VASP 6.6.1, with our DFT code for the band edges and the permittivity, and pydefect 0.10.1 for the correction", "known_error": "Seven anion vacancies' levels were 0.6 eV from measured ones on average; formation energies were 0.5 eV off for Schottky and Frenkel pairs, nearly all in halides, and a like calculation of neutral oxygen vacancies was 0.8 eV off."}, "notes": ["In such a compound of W, HSE06's gap may be too wide as well as too narrow, and the levels' depths err with it. The edges' error also passes into the formation energies of charged states, and of those with a shallow or localised carrier.", "The remaining notes are on the crystal's structure and ground state.", "In a wide-gap oxide of Ti, V, Nb, Ta, Mo or W, the gap in r²SCAN is typically 0 to 15% below the measured edge of absorption, by our tests."], "caution": "Some of these results are doubtful; see the notes after them.", "values": {"host_band_gap_eV": 5.68, "stable_charges": [2, 1, 0], "further_charges_may_be_stable": true, "transition_levels": [{"charges": "+2/+1", "above_valence_band_eV": 2.41, "below_conduction_band_eV": 3.27}, {"charges": "+1/0", "above_valence_band_eV": 3.63, "below_conduction_band_eV": 2.06}], "formation_energy_with_fermi_level_at_valence_band_top_eV": {"+2": -3.84, "+1": -1.43, "0": 2.2}, "formation_energy_with_fermi_level_in_mid_gap_eV": 1.41, "growth_for_these_energies": {"favours_the_defect": "most", "chemical_potentials_from_elements_at_0_K_eV": {"O": -3.53}, "in_equilibrium_with": ["elemental W", "solid Ca₃WO₆ from the Materials Project"]}, "opposite_growth": {"chemical_potentials_from_elements_at_0_K_eV": {"O": -1.1}, "in_equilibrium_with": ["O₂ gas at 1000 K and 1 bar"], "adds_to_formation_energy_eV": 2.43}, "unpaired_electrons": {"+2": 0, "+1": 1, "0": 0}, "capture_of_a_carrier": {"charge_before": 2, "captures": "electron", "zero_phonon_line_eV": 3.27, "relaxation_energy_eV": 1.64, "mean_phonon_energy_meV": 44, "huang_rhys_factor": 37.4, "classical_barrier_to_nonradiative_capture_eV": 0.41, "emission_peak_if_radiative_eV": 1.63, "emission_width_at_300_K_eV": 0.76}}, "structure": {"origin_choice": 2, "cell": {"a": 5.243, "c": 11.341}, "sites": [["Ca", "4a", 0, 0.25, 0.125], ["W", "4b", 0, 0.25, 0.625], ["O", "16f", 0.1535, 0.0087, 0.711]], "relaxed_in": "r²SCAN", "starting_structure": "a calculated one from the Materials Project"}, "ground_state": {"method": "r²SCAN", "program": "our DFT code", "energy_above_hull_meV_per_atom": 0, "magnetic_order": "none"}, "notes_on_the_results": {"notes": ["Charges from +2 to 0 were calculated, in a supercell of 60 atoms whose images lie 10.0 Å apart. There, at one mean-value k-point, away from Γ, VASP relaxed six defect structures with PBEsol, and then, with r²SCAN, the best at each charge that the defect held. A relaxation stops, often at its first step in the second functional, once it is predicted to gain under 4 meV more in the first or 8 meV in the second, and that gain is counted. One that runs out of steps may have up to 50 meV left. The size correction (after Kumagai and Oba) uses a static permittivity of 9.3 to 10.9 by axis. Of two sites it is on the one that is lowest at a charge of +2, by 0.01 eV in PBEsol. Its other charges were started only there, and on another site its levels may differ.", "Aligned by the mean electrostatic potential, HSE06's valence-band top lies 0.70 eV below r²SCAN's, and its conduction-band bottom 0.45 eV above r²SCAN's, whose gap is 4.53 eV with the supercell's settings. These values leave out spin–orbit coupling, which narrows the ground state's gap by 0.04 eV. Unless it is said below, a deep level stays put while those edges move, so its depth changes by that edge's shift.", "At a charge of +2, its nearest W (at first 1.79 Å away) moves about 0.4 Å outwards. At a charge of +1, with one unpaired electron and 79% of the atoms' spin on one W, its nearest W (at first 1.79 Å away) moves about 0.05 Å outwards. At a charge of 0, its nearest W (at first 1.79 Å away) moves by under 0.05 Å on average.", "At a charge of +2 the defect can capture an electron from the conduction-band bottom, which frees 3.27 eV. The atoms then move, by 7.3 amu^½ Å in mass-weighted distance, and give 1.64 eV to phonons, so the emission peaks at 1.63 eV. Of that relaxation, 0.33 eV is the correction for the cell's size, mostly for the ions' polarisation beyond it. The motion and its forces are only those within the cell. By the forces that set off that motion, the phonons' mean energy is 44 meV, and so the Huang–Rhys factor is 37. That makes the band 0.63 eV wide at half its height in the cold, and 0.76 eV at 300 K. The two states' parabolas cross 0.41 eV up, which is the classical barrier to capture without light. Any error in HSE06's gap passes into these energies. Stiff modes rule the phonons' mean energy, so the Huang–Rhys factor is a lower bound. The electron is taken from its band's edge, though by this method it first traps itself in this crystal, by 0.81 eV, which would lower the zero-phonon line by as much. In our tests in GaN, this method's emission peaks were 0.15 to 0.9 eV too low.", "No run was made at a negative charge, since the search stops where PBEsol shows no level of the defect's own for more electrons, so such a state isn't ruled out.", "O₂ is taken as no richer than at 1000 K and 1 bar, and all else is at 0 K. With the Fermi level less than 1.92 eV above the valence-band top its energy is below zero, so it would form until it had pushed the Fermi level back.", "The remaining notes are on the crystal's structure and ground state.", "The crystal's relaxation began in space group C2/c with 12 atoms in the primitive cell, and ended within 0.03 Å of the higher symmetry of space group I4_1/a.", "An estimate puts this formula's other structure higher. It rests on a stored DFT result in our DFT code's r²SCAN+rVV10, shifted by a fit to the scale of our DFT code's r²SCAN. Only the shift depends on a structure that a learned potential relaxed."]}, "run_times": {"this_property": ["Our DFT code, r²SCAN single point, 2 runs (12 atoms): 8 s (60 k-points) and 14 s (245 k-points) on 4 vCPUs (AMD EPYC).", "Our DFT code, HSE06 single point with band energies (12 atoms, 32 k-points, bands at 2 k-points): 32 s on 16 vCPUs (AMD EPYC).", "Our DFT code, r²SCAN single point with band energies (12 atoms, 128 k-points, bands at 4 k-points): 10 s on 4 vCPUs (AMD EPYC).", "Our DFT code, r²SCAN DFPT Γ-point phonons, permittivity and Born charges with their ground state (12 atoms, 60 k-points, 60-point k-mesh for the density and further k-points of its own for the field's response): 18 s on 16 vCPUs (AMD EPYC).", "pydefect, finite-size charge corrections, 9 runs: 2 to 3 s each on 4 vCPUs (AMD EPYC), summing to 19 s.", "Its runs, timed or not, include those on the perfect crystal, and any on an element, but not those behind its hull of competing phases."]}}